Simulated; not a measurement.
{"formula": "MnPt3O6", "space_group": "Cmmm", "property": "surface energy and band edges", "of": {"face": "(1 1 0)", "terminations": ["2 O, with MnPt at 0.91 Å beneath it as cut", "O, with 2 Pt at 0.48 Å beneath it as cut"]}, "method": {"name": "r²SCAN on a slab", "program": "dft"}, "notes": ["The cut breaks 10.2 Pt–O (1.98 to 2.04 Å) and 5.1 Mn–O (2.43 Å) bonds per nm², for the two new faces together.", "The slab's two sides differ, so its energy and stress are their means, and any pair of numbers is in the order of the terminations.", "The slab is bare and stoichiometric. A learned potential (PET-OMat) chose its cut.", "The values leave out spin–orbit coupling.", "The remaining notes are on the crystal's structure and ground state.", "r²SCAN can choose the wrong magnetic order, or give one to a crystal that really has none."], "caution": "Some of these results are doubtful; see the notes after them.", "structure": {"cell": {"a": 7.147, "b": 10.03, "c": 3.181}, "sites": [["Mn", "2a", 0, 0, 0], ["Pt", "2b", 0.5, 0, 0], ["Pt", "4f", 0.25, 0.25, 0.5], ["O", "4j", 0, 0.152, 0.5], ["O", "8p", 0.2109, 0.3723, 0]], "relaxed_in": "r²SCAN", "starting_structure": "a calculated one from the Materials Project", "slab": {"atoms": 60, "thickness_A": 17.5, "surface_cell": {"a": 6.36, "b": 6.93, "gamma": 117.3}}}, "values": {"mean_surface_energy_J_per_m2": null, "ionisation_energy_eV": null, "electron_affinity_eV": null}, "ground_state": {"method": "r²SCAN", "program": "dft", "energy_above_hull_meV_per_atom": 63, "magnetic_order": "antiferromagnetic"}, "notes_on_the_results": {"notes": ["As cut, the slab has an electric field inside, from a polar cut or from charge that passes between its sides, and it wasn't relaxed. Another termination of this face needn't have one. Such a field tilts a slab's levels, and makes its energy depend on its thickness. So its figures are unreliable, and none is given as a value.", "In r²SCAN+U (U = 1.7 eV on Mn) the crystal has a gap of 0.49 eV. Here it's relaxed and cut without the U, which our slabs keep only for closed shells, or for magnets with a clear gap. The slab's d or f electrons may still have settled in other orbitals than the crystal's, which isn't checked directly.", "The remaining notes are on the crystal's structure and ground state.", "Without a U, the gap in r²SCAN of a compound with moments on an open d shell can be several times too narrow."], "on_the_method": {"known_error": "None applies, since it gives no value."}}, "run_times": {"this_property": ["The learned potential PET-OMat, first guess at the structure, which DFT may not use (20 atoms): 8 s on 4 vCPUs (AMD EPYC).", "The learned potential PET-OMat, screening and relaxations of candidate slabs, 5 runs: from 48 s (at most 96 atoms, 1 face) to 3.5 min (at most 96 atoms, 9 faces) on 16 vCPUs (AMD EPYC), summing to 11 min.", "r²SCAN relaxation in a fixed cell, 11 runs (spin-polarised, cell with vacuum): from 78 s (40 atoms, 36 k-points, 7 steps) to 12 min (100 atoms, 24 k-points, 6 steps) on 16 vCPUs, summing to 57 min.", "r²SCAN single point, 20 runs (spin-polarised): from 18 s (20 atoms, 150 k-points) to 12 min (100 atoms, 54 k-points, cell with vacuum) on 16 vCPUs, summing to 71 min.", "HSE06 single point with band energies (20 atoms, 36 k-points, bands at 4 k-points, spin-polarised): 93 s on 16 vCPUs (Intel Xeon).", "r²SCAN single point with band energies, 2 runs (20 atoms, bands at 1 k-point, spin-polarised): 18 s (36 k-points) and 26 s (75 k-points) on 4 vCPUs (Intel Xeon).", "r²SCAN single point with band energies, 2 runs (100 atoms, bands at 14 k-points, spin-polarised, cell with vacuum): 4.9 min (15 k-points) and 5.5 min (54 k-points) on 16 vCPUs.", "HSE06 single point, 4 runs (spin-polarised, cell with vacuum): from 6.0 min (40 atoms, 9 k-points) to 28 min (60 atoms, 8 k-points) on 16 vCPUs, summing to 51 min.", "Together these used 54 vCPU-hours.", "These runs were for 5 cuts of its faces together."]}}